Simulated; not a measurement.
{"material": "amorphous SiO₂/largely crystalline HfO₂ with an oxide layer of 75% Rb and 25% Ti", "family": "dipole layers between amorphous silica and largely crystalline hafnia", "design": {"dopant": "Ti", "codopant": "Rb", "share": 75}, "added_cations_1e14_per_cm2": {"Rb": 5.44, "Ti": 1.81}, "method": "Learned potentials made this structure. NEP89 quenched the two films, and PET-MAD relaxed them, and then, with every mass set to 25 u, melted the middle of the stack at 5000 K, held it at 3200 K for 4.5 ps, cooled it to 1400 K in 9 ps and then to 100 K, and relaxed it. r²SCAN at 500 eV (PAW, Γ point, dipole correction) then relaxed it for up to 12 steps, towards 0.12 eV/Å. Atoms tagged 0 stayed where the potentials put them, and those tagged 2 moved as one body. The undoped stacks' and crystalline oxides' values were calculated beforehand in the DFT code, with the same PAW files. A threshold shift is the vacuum step of a blank, which is the same stack with a layer of HfO₂, less this stack's.", "check_against_measurements": "This method missed its check: for six elements, differences between mean shifts were 0.32 V off, where 0.25 was allowed and predicting no change gives 0.44. That supports a large change's direction, and not its size. The other quantities are unchecked. No measured shift was compared for Rb. Measured with Ti alone, in other stacks: about +0.25 V for 1 nm of its oxide (Maeng et al., Applied Physics Letters 96, 082905, 2010).", "limits": "There is no silicon channel, gate metal or fixed charge, and the layer was put at the interface by hand. The potentials have no explicit long-range electrostatics. PET-MAD's energies favour large dipoles more than r²SCAN's do, so it probably exaggerates differences between layers. The slab's free faces can set its gap. The melt's height is fixed by an assumed volume for each oxide, which the added thickness mostly repeats.", "note": "This is one small glass. Its step scatters from glass to glass by 0.6 to 1.2 V, depending on the layer, so only the mean of many is a prediction. A state's shares are as the DFT code divides it among the atoms, and another division would give other shares.", "zero_of_the_shifts": "The blank only adds HfO₂ to HfO₂, which should shift nothing, yet its vacuum step lies 0.26 ± 0.05 V from that of the stack with no layer, for an unknown cause. So the zero of these shifts is unsure by about that much, and those from the blank were mostly more negative than the measured ones.", "threshold_shift_of_all_cells_V": {"mean": -1.564, "standard_error": 0.106, "cells": 126, "mean_from_the_stack_with_no_layer": -1.302}, "r2SCAN": {"vacuum_step_hafnia_less_silica_eV": 0.58, "slab_gap_eV": 3.293, "highest_filled_state_shares": {"O": 0.95, "Si": 0.0, "Hf": 0.05, "Ti": 0.0, "Rb": 0.0}, "lowest_empty_state_shares": {"O": 0.59, "Si": 0.33, "Hf": 0.01, "Ti": 0.0, "Rb": 0.07}, "threshold_shift_V": -1.963, "largest_force_left_eV_per_angstrom": 0.105, "dopants": {"Rb": {"effective_coordination_number": 5.59, "oxygen_bond_angstrom": 2.951, "share_of_its_oxygens_on_Si": 0.61, "share_of_its_oxygens_on_Hf": 0.36}, "Ti": {"effective_coordination_number": 4.19, "oxygen_bond_angstrom": 1.843, "share_of_its_oxygens_on_Si": 0.12, "share_of_its_oxygens_on_Hf": 0.75}}, "Si_O_Si_bridges": 45, "oxygens_on_one_Si": 5, "O_O_bonds": 0}, "structure_from_the_learned_potentials": {"cell_angstrom": [10.5, 10.5, 29.0], "elements": "O O O O O O O O Si O Si O O O Si O Si O O Si O Si O O Si Si Si O O O Si O O O Si O Si O O O Si O O O O O O O O Si Si Si Si O Si O O O O Si O O Si O Si O Si O O O Si Si Hf O O Hf Hf O O O O Hf O O O O O Hf O Hf O O O O Hf O O Hf O Hf O Hf O O O O O O Hf O O O O Hf Hf Hf O Hf O O Hf O O O Hf O Hf O O O Hf Hf O O Hf O Hf O O O Hf O Hf O O Ti O O O Rb Ti Rb O Rb O O Rb Rb Rb", "tags": "001010101101101100101000000111100101010101101000101000101111001110101011212122221212212111121121211212122211222212112122112122122122112111121211111111111111111", "positions_angstrom": [[5.346, 7.885, 5.371], [6.791, 5.822, 5.772], [6.724, 1.991, 9.89], [0.037, 2.566, 6.587], [6.439, 7.887, 9.634], [3.437, 4.273, 8.006], [7.522, 5.229, 9.984], [1.665, 0.792, 5.619], [4.85, 10.324, 12.668], [5.05, 3.658, 11.367], [1.586, 2.216, 6.381], [7.855, 7.49, 11.623], [0.782, 0.372, 11.419], [2.336, 8.826, 7.118], [7.739, 0.798, 9.426], [1.82, 3.421, 9.884], [7.77, 0.373, 6.22], [4.191, 5.452, 5.748], [5.83, 6.004, 11.932], [1.474, 7.513, 7.594], [3.376, 5.282, 12.794], [8.383, 5.905, 6.041], [7.542, 0.557, 7.816], [5.347, 9.317, 7.568], [9.937, 8.491, 5.831], [5.214, 8.133, 8.682], [2.143, 9.734, 5.757], [10.376, 2.847, 11.466], [5.167, 0.014, 14.178], [3.907, 8.337, 9.641], [9.821, 1.313, 11.413], [5.153, 6.782, 7.767], [8.458, 3.424, 7.907], [3.74, 5.801, 10.306], [2.932, 2.97, 8.821], [1.161, 6.273, 13.998], [5.375, 6.476, 6.17], [5.662, 9.055, 11.996], [8.534, 5.994, 7.667], [3.215, 10.097, 12.275], [9.028, 3.075, 6.409], [5.186, 1.151, 11.779], [10.01, 4.708, 9.486], [8.937, 9.77, 5.921], [8.683, 6.236, 15.489], [9.098, 7.178, 5.295], [3.725, 9.862, 5.316], [1.899, 6.135, 6.814], [9.28, 1.127, 9.853], [8.52, 4.809, 8.777], [6.851, 8.63, 11.002], [2.922, 4.879, 6.575], [5.168, 9.394, 5.939], [10.449, 7.977, 7.286], [5.294, 2.236, 10.614], [0.84, 8.941, 5.052], [7.514, 9.968, 10.358], [8.899, 0.958, 12.616], [0.959, 5.172, 11.619], [1.895, 6.029, 12.609], [6.382, 10.398, 5.506], [2.355, 1.893, 7.768], [1.846, 0.33, 12.62], [4.125, 2.148, 9.519], [4.514, 5.167, 11.598], [8.192, 1.866, 5.712], [2.92, 7.2, 10.226], [2.261, 3.598, 5.784], [1.671, 7.198, 9.169], [8.988, 4.465, 5.557], [0.491, 4.038, 10.577], [7.451, 5.806, 11.582], [4.067, 2.458, 23.522], [0.656, 7.612, 16.459], [2.778, 4.211, 23.892], [5.685, 7.794, 18.526], [1.402, 4.21, 22.423], [0.279, 9.461, 22.126], [8.059, 5.954, 21.932], [8.054, 9.455, 21.931], [6.919, 0.695, 20.312], [4.064, 9.458, 23.523], [6.944, 4.219, 20.192], [5.532, 5.959, 22.125], [5.218, 7.708, 23.944], [9.497, 4.208, 19.988], [2.806, 9.459, 21.94], [5.706, 4.09, 18.513], [4.212, 7.751, 19.994], [0.491, 4.22, 18.484], [4.519, 2.394, 18.211], [8.024, 7.707, 23.884], [6.12, 4.46, 16.376], [4.667, 5.938, 18.336], [1.401, 7.711, 22.424], [6.929, 7.71, 20.202], [2.773, 0.709, 23.894], [3.084, 9.462, 19.814], [9.479, 7.748, 20.047], [4.069, 5.958, 23.52], [9.445, 0.73, 20.122], [6.653, 4.21, 22.418], [4.2, 0.711, 20.112], [10.464, 7.711, 23.948], [5.22, 4.209, 23.945], [2.776, 7.711, 23.896], [1.748, 2.4, 18.275], [1.688, 4.172, 20.241], [9.312, 9.458, 23.515], [2.809, 5.962, 21.939], [0.282, 2.461, 22.126], [5.528, 9.461, 22.128], [4.228, 4.15, 20.002], [9.314, 2.46, 23.516], [5.685, 0.714, 18.726], [0.416, 0.738, 18.718], [5.215, 0.71, 23.947], [3.072, 2.467, 19.789], [8.022, 0.711, 23.88], [10.462, 0.71, 23.944], [0.484, 7.76, 18.553], [7.0, 9.553, 18.274], [8.025, 4.212, 23.893], [7.209, 5.99, 18.234], [6.645, 0.71, 22.415], [8.056, 2.468, 21.932], [8.351, 9.464, 19.786], [0.285, 5.962, 22.131], [10.467, 4.208, 23.946], [1.66, 0.726, 20.312], [1.399, 0.71, 22.422], [9.314, 5.958, 23.518], [7.0, 2.355, 18.307], [2.237, 7.402, 11.704], [6.648, 7.71, 22.414], [4.514, 9.52, 18.211], [3.175, 5.942, 19.824], [1.766, 9.579, 18.302], [6.004, 7.423, 16.407], [2.807, 2.456, 21.94], [8.457, 5.978, 19.839], [5.53, 2.461, 22.127], [8.369, 2.486, 19.779], [1.69, 7.765, 20.257], [9.846, 6.009, 18.292], [7.073, 5.986, 16.394], [8.201, 4.892, 12.589], [1.543, 0.897, 14.009], [1.87, 5.958, 18.356], [6.682, 2.756, 13.883], [0.033, 6.189, 15.631], [10.147, 2.996, 14.32], [9.779, 9.528, 18.258], [3.017, 9.715, 15.83], [0.554, 4.635, 16.363], [9.777, 2.424, 18.218], [7.618, 9.316, 15.064], [10.068, 8.472, 10.314], [3.42, 5.557, 15.894]]}, "structure_after_r2SCAN": {"cell_angstrom": [10.5, 10.5, 29.0], "elements": "O O O O O O O O Si O Si O O O Si O Si O O Si O Si O O Si Si Si O O O Si O O O Si O Si O O O Si O O O O O O O O Si Si Si Si O Si O O O O Si O O Si O Si O Si O O O Si Si Hf O O Hf Hf O O O O Hf O O O O O Hf O Hf O O O O Hf O O Hf O Hf O Hf O O O O O O Hf O O O O Hf Hf Hf O Hf O O Hf O O O Hf O Hf O O O Hf Hf O O Hf O Hf O O O Hf O Hf O O Ti O O O Rb Ti Rb O Rb O O Rb Rb Rb", "tags": "001010101101101100101000000111100101010101101000101000101111001110101011212122221212212111121121211212122211222212112122112122122122112111121211111111111111111", "positions_angstrom": [[5.346, 7.885, 5.371], [6.791, 5.822, 5.772], [6.825, 2.021, 9.83], [0.037, 2.566, 6.587], [6.461, 7.919, 9.605], [3.437, 4.273, 8.006], [7.524, 5.226, 9.976], [1.665, 0.792, 5.619], [5.05, 10.425, 12.636], [5.182, 3.722, 11.234], [1.586, 2.216, 6.381], [7.919, 7.51, 11.557], [1.026, 0.581, 11.395], [2.336, 8.826, 7.118], [7.847, 0.816, 9.41], [1.834, 3.435, 9.893], [7.77, 0.373, 6.22], [4.191, 5.452, 5.748], [5.878, 6.069, 11.901], [1.474, 7.513, 7.594], [3.456, 5.234, 12.675], [8.383, 5.905, 6.041], [7.542, 0.557, 7.816], [5.347, 9.317, 7.568], [9.937, 8.491, 5.831], [5.214, 8.133, 8.682], [2.143, 9.734, 5.757], [10.351, 2.953, 11.462], [5.571, 0.207, 14.071], [3.911, 8.394, 9.606], [9.98, 1.369, 11.384], [5.153, 6.782, 7.767], [8.458, 3.424, 7.907], [3.833, 5.842, 10.206], [2.932, 2.97, 8.821], [1.392, 6.428, 13.946], [5.375, 6.476, 6.17], [5.73, 9.111, 11.918], [8.534, 5.994, 7.667], [3.37, 10.208, 12.438], [9.028, 3.075, 6.409], [5.258, 1.21, 11.669], [10.028, 4.742, 9.461], [8.937, 9.77, 5.921], [9.236, 6.608, 15.208], [9.098, 7.178, 5.295], [3.725, 9.862, 5.316], [1.899, 6.135, 6.814], [9.391, 1.165, 9.83], [8.52, 4.809, 8.777], [6.928, 8.663, 10.952], [2.922, 4.879, 6.575], [5.168, 9.394, 5.939], [10.449, 7.977, 7.286], [5.384, 2.285, 10.515], [0.84, 8.941, 5.052], [7.636, 9.979, 10.324], [9.116, 0.85, 12.572], [1.014, 5.268, 11.575], [2.021, 6.071, 12.566], [6.382, 10.398, 5.506], [2.355, 1.893, 7.768], [2.067, 0.616, 12.625], [4.174, 2.18, 9.466], [4.599, 5.2, 11.5], [8.192, 1.866, 5.712], [2.973, 7.215, 10.175], [2.261, 3.598, 5.784], [1.683, 7.213, 9.169], [8.988, 4.465, 5.557], [0.517, 4.111, 10.57], [7.494, 5.848, 11.558], [4.86, 2.905, 23.186], [1.322, 8.058, 16.16], [3.571, 4.658, 23.556], [6.39, 8.235, 18.194], [2.195, 4.657, 22.086], [1.072, 9.908, 21.79], [8.852, 6.4, 21.596], [8.847, 9.902, 21.595], [7.696, 1.142, 19.955], [4.857, 9.905, 23.187], [7.707, 4.676, 19.853], [6.326, 6.406, 21.788], [6.011, 8.155, 23.607], [10.237, 4.687, 19.619], [3.598, 9.906, 21.604], [6.418, 4.532, 18.203], [4.972, 8.196, 19.674], [1.234, 4.6, 18.189], [5.238, 2.83, 17.873], [8.816, 8.154, 23.548], [6.686, 4.839, 16.049], [5.34, 6.379, 17.999], [2.194, 8.158, 22.088], [7.695, 8.129, 19.841], [3.566, 1.156, 23.558], [3.84, 9.908, 19.494], [10.232, 8.156, 19.677], [4.862, 6.405, 23.184], [10.21, 1.167, 19.811], [7.446, 4.657, 22.081], [4.978, 1.153, 19.795], [11.257, 8.158, 23.611], [6.013, 4.656, 23.609], [3.568, 8.158, 23.56], [2.471, 2.857, 17.973], [2.468, 4.614, 19.92], [10.105, 9.905, 23.179], [3.602, 6.409, 21.603], [1.075, 2.908, 21.79], [6.321, 9.908, 21.791], [4.985, 4.592, 19.683], [10.107, 2.907, 23.18], [6.412, 1.153, 18.395], [1.149, 1.174, 18.41], [6.008, 1.157, 23.611], [3.83, 2.904, 19.47], [8.815, 1.158, 23.544], [11.255, 1.156, 23.608], [1.228, 8.226, 18.237], [7.72, 9.981, 17.941], [8.818, 4.659, 23.557], [7.871, 6.385, 17.859], [7.438, 1.157, 22.079], [8.849, 2.914, 21.596], [9.092, 9.905, 19.448], [1.078, 6.408, 21.795], [11.26, 4.655, 23.61], [2.441, 1.169, 19.97], [2.192, 1.157, 22.086], [10.107, 6.404, 23.182], [7.727, 2.804, 17.972], [2.387, 7.435, 11.668], [7.441, 8.157, 22.078], [5.226, 9.963, 17.876], [3.896, 6.388, 19.495], [2.475, 9.995, 18.005], [6.614, 7.875, 16.074], [3.6, 2.903, 21.604], [9.151, 6.42, 19.468], [6.323, 2.908, 21.791], [9.102, 2.922, 19.447], [2.464, 8.203, 19.925], [10.502, 6.474, 17.783], [7.608, 6.39, 16.031], [8.248, 4.958, 12.576], [1.788, 1.381, 13.92], [2.534, 6.399, 18.051], [6.746, 2.87, 13.892], [0.506, 6.517, 15.762], [10.256, 3.408, 14.339], [10.491, 9.988, 17.921], [3.554, 9.735, 15.581], [1.212, 4.88, 16.143], [10.486, 2.834, 17.898], [8.385, 9.811, 15.007], [10.32, 8.501, 10.868], [3.929, 5.661, 15.636]]}, "run_times": ["melt and quench of 2 cells with the learned potential PET-MAD, 64 runs (159 atoms): 2,963 to 5,869 s each on 4 vCPUs (AMD EPYC, Intel Xeon).", "r²SCAN relaxation, 126 runs (159 atoms): 98 to 1,283 s each on 16 vCPUs (AMD EPYC, Intel Xeon).", "HSE06 single point, 4 runs (159 atoms): 597 to 708 s each on 16 vCPUs (AMD EPYC)."]}